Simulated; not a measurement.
{"formula": "MnFe3", "space_group": "P6_3/mmc", "property": "magnetocrystalline anisotropy and orbital moments", "method": {"name": "r²SCAN with spin–orbit coupling, in the projected form, by second variation, summed by tetrahedra, without the spins' canting", "program": "dft", "known_error": "On 20 ferromagnetic metals in our tests, given their measured structures and orders, it had the measured easy direction for 16 and the anisotropy constant within a factor of two for 10, but another order can reverse its sign. r²SCAN has no unique form for spins that can tilt. On 60 random magnets with small cells, in the DFT code but with smearing, older PAW data and coarser k-meshes, the spin–orbit part in its multicollinear form, which we trust less, differed from the projected form's by a median of 21%, and had the other sign for 6."}, "notes": ["The anisotropy is for 0 K, and includes the dipolar energy. We haven't tested the orbital moments against measurements.", "The remaining notes are on the crystal's structure and ground state.", "r²SCAN puts the magnetic metals Cr, Fe and Co too low in energy beside many of their compounds, so one that has been made can seem unstable, most of all where that element is among its competing phases.", "r²SCAN can give a metal moments that are too large, or that the real one lacks, and can choose the wrong order."], "caution": "The crystal's structure or ground state is in some doubt; see the notes after the results.", "values": {"anisotropy_constant_MJ_per_m3": -0.24, "anisotropy_energy_meV_per_magnetic_atom": -0.018, "easy_plane_at_right_angles_to": "c", "direction_is_clear_of_the_k_point_error": true, "field_that_turns_it_out_of_the_plane_T": 0.82, "spin_magnetisation_T": 0.73, "orbital_moments_μB": {"spins along c": {"Mn1": 0.008, "Mn2": 0.008, "Fe1": 0.052, "Fe2": 0.053}, "spins along a": {"Mn1": 0.01, "Mn2": 0.008, "Fe1": 0.052, "Fe2": 0.053}}}, "structure": {"cell": {"a": 5.142, "c": 8.363}, "sites": [["Mn", "2a", 0, 0, 0], ["Mn", "2c", "1/3", "2/3", 0.25], ["Fe", "6g", 0.5, 0, 0], ["Fe", "6h", 0.8242, 0.6484, 0.25]], "relaxed_in": "r²SCAN", "starting_structure": "a calculated one from the Alexandria database"}, "ground_state": {"method": "r²SCAN", "program": "dft", "energy_above_hull_meV_per_atom": 127, "magnetic_order": "ferrimagnetic"}, "notes_on_the_results": {"notes": ["In the calculated order, spins are parallel out to 2.54 Å, and opposed in all of the Fe1–Mn2 pairs at 2.56 Å and in none of the Fe1–Fe1 pairs at 2.57 Å. An element's sites are numbered as they come in the structure. The real crystal's pattern can be another.", "Spin–orbit coupling is added to the collinear state by second variation. In r²SCAN the spin moments within atomic spheres are Mn1 −3.81, Mn2 −3.77, Fe1 2.41, Fe2 2.36 μB. The magnetic atoms are taken to be those of Mn1, Mn2, Fe1 and Fe2.", "The spins lie in the plane at right angles to c. Along c they cost 0.0176 meV per magnetic atom more, so K = −0.236 MJ/m³, to within about 0.016 from the k-points and how they are summed.", "In meV per magnetic atom, the energy along a less that along c is made of −0.0237 from spin–orbit coupling in second variation with smearing, −0.0012 from removing the smearing and +0.0073 from the dipolar fields between the atoms (without a sample's shape). Half the change in each element's spin–orbit energy is Mn −0.0047, Fe −0.0184. That splits what two elements cause together equally between them, and would add up to the first part if second order were exact.", "Orbital moments are means over a site's atoms, projected on orthogonalised (Löwdin) atomic orbitals, in second variation, and positive where parallel to the atom's spin.", "As a magnet it has no easy axis, and so no magnetic hardness.", "The dipolar part is summed over the spin density of the run without spin–orbit coupling. It leaves out each atom's field on itself, taking an atom to be all the points that lie nearest to it. With touching spheres as the atoms, it would be +0.0074 meV per magnetic atom, in place of +0.0073.", "In its projected form, r²SCAN sees the spin density only along the direction that is being tested, so a tilt of the spins away from that direction has no exchange field. Symmetry lets the spins cant when they lie along some of these directions. The projected form leaves out the energy of that canting, which can exceed the whole anisotropy, and reverse its sign.", "The finest k-mesh has 2,560 points. The directions' energies are summed on it by tetrahedra, which have no smearing but converge more slowly with the k-mesh. The density, the spin and orbital moments and the elements' shares have a Gaussian smearing of 0.1 eV. The PAW data and the cutoff, of 561 eV, are the defaults of the DFT code.", "The remaining notes are on the crystal's structure and ground state.", "Another structure of this formula, one from the Materials Project in space group P4/mmm, lies 48 meV per atom below the crystal."]}, "run_times": {"this_property": ["r²SCAN single point (16 atoms, 320 k-points, spin-polarised): 36 s on 4 vCPUs (Intel Xeon).", "NumPy and SciPy, dipolar sum over the spin density: 9 s on 4 vCPUs (Intel Xeon).", "r²SCAN single point with force-theorem magnetic anisotropy, continued from the converged state (16 atoms, 320 k-points, 2,560-point k-mesh for the non-self-consistent bands, spin-polarised): 7.5 min on 4 vCPUs (Intel Xeon).", "Together these used 33 vCPU-minutes."]}}